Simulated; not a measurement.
{"formula": "AgGaSiSe4", "space_group": "I-4", "property": "point defect", "of": {"defect": "V on Ga's site"}, "method": {"name": "DD-RSH-CAM supercell at one k-point, with the atoms held where r²SCAN+rVV10 left them after a search in PBEsol, and corrected for its size", "program": "VASP 6.6.1, with our DFT code for the band gap and the permittivities, and pydefect 0.10.1 for the correction", "known_error": "Only four levels of V to Ni in semiconductors were checked, which were 0.5 eV from measured ones on average and up to 1.2."}, "notes": ["Charges from +2 to −4 were calculated, in a supercell of 56 atoms whose images lie 11.5 Å apart. There, at one mean-value k-point, away from Γ, VASP relaxed 37 defect structures with PBEsol, and then, with r²SCAN+rVV10, the best at each charge that the defect held. A relaxation stops, often at its first step in the second functional, once it is predicted to gain under 4 meV more in the first or 8 meV in the second, and that gain is counted. One that runs out of steps may have up to 50 meV left. The size correction (after Kumagai and Oba) uses a static permittivity of 9.3 to 10.0 by axis.", "Where V has a partly filled d or f shell, its levels are less sure, since its structures and spins come from semilocal functionals, and a hybrid too can misplace such a shell.", "Only the nearest neighbours are listed, so longer bonds may be left out.", "The remaining notes are on the crystal's structure and ground state.", "r²SCAN+rVV10 puts Cu's and Ag's filled d levels too high, so such a compound's gap is typically 0.6 to 1.1 eV too narrow, and can close."], "caution": "Some of these results are doubtful; see the notes after them.", "structure": {"cell": {"a": 5.749, "c": 10.253}, "sites": [["Ag", "2a", 0, 0, 0], ["Ga", "2c", 0, 0.5, 0.25], ["Si", "2b", 0, 0, 0.5], ["Se", "8g", 0.2146, 0.2336, 0.6346]], "relaxed_in": "r²SCAN+rVV10", "starting_structure": "a guess, made by putting other elements into a structure that a learned potential had relaxed, and scaling its cell"}, "values": {"host_band_gap_eV": 3.09, "stable_charges": [0, -1], "transition_levels": [{"charges": "0/-1", "above_valence_band_eV": 1.46, "below_conduction_band_eV": 1.63}]}, "ground_state": {"method": "r²SCAN+rVV10", "program": "our DFT code", "energy_above_hull_meV_per_atom": 0, "magnetic_order": "none"}, "notes_on_the_results": {"notes": ["VASP then ran DD-RSH-CAM on seven of the defect's structures and on the perfect cell, with the atoms held. Those are the states that were stable in r²SCAN or might become so, with any other spin that lay lowest in PBEsol but that neither of the two could hold, and the hybrid hasn't tested any other charge. The valence-band top is the perfect cell's highest level, moved by r²SCAN's step from its k-point to the true top, and the gap of 3.1 eV is DD-RSH-CAM's by our DFT code. DD-RSH-CAM's share of exact exchange falls from 100% at short range to 14% at long range, which is the inverse of the crystal's electronic permittivity, and is half way between at 0.4 Å.", "As the Fermi level rises through the gap, the defect's charge goes from 0 to −1. (0/−1) lies 1.46 eV above the valence-band top and 1.63 eV below the conduction-band bottom. No positive state was found to be stable in the gap (though +1 misses by under 0.01 eV).", "Counting from the valence-band top, the study from r²SCAN+rVV10's energies, in HSE06's gap of 2.6 eV, has (+1/0) at 0.49 eV; (0/−1) at 1.78 eV. That puts (+1/0) 2.15 eV and (0/−1) 0.87 eV below HSE06's conduction-band bottom.", "At a charge of 0, with two unpaired electrons and 91% of the atoms' spin on one V, it has 4 Se at 2.45 Å, where Ga had 4 Se at 2.43 Å. At a charge of −1, with three unpaired electrons and 96% of the atoms' spin on one V, it has 4 Se at 2.53 Å, where Ga had 4 Se at 2.43 Å, and lies 0.3 Å off the site.", "At a charge of +1, DD-RSH-CAM leaves a force of 0.9 eV/Å, net of any in the perfect cell, on an atom of a localised state that misses being stable by 0.00 eV, so that state might gain up to some tenths of an eV by relaxing."]}, "run_times": {"this_property": ["Our DFT code, r²SCAN DFPT permittivity and Born charges with their ground state (7 atoms, 5×5×5 k-mesh, further k-points of its own for the field's response): 17 s on 16 vCPUs (AMD EPYC).", "Our DFT code, RPA@r²SCAN dielectric matrix at one q-point with its ground state (7 atoms, 4 k-points, 707 empty bands, 150 eV screening cutoff): 12 s on 16 vCPUs (Intel Xeon).", "Our DFT code, DD-RSH-CAM single point (7 atoms, 4×4×4 k-mesh): 19 s on 16 vCPUs (AMD EPYC).", "Our DFT code, DD-RSH-CAM's screened stand-in single point with band energies (7 atoms, 4×4×4 k-mesh, bands at 3 k-points): 34 s on 16 vCPUs (AMD EPYC).", "Our DFT code, r²SCAN single point, 2 runs (7 atoms): 9 s (4×4×4 k-mesh) and 13 s (245 k-points) on 4 vCPUs (AMD EPYC).", "Our DFT code, r²SCAN single point with band energies, 2 runs (7 atoms, 4×4×4 k-mesh): 8 s (bands at 13 k-points) and 14 s (bands at 63 k-points) on 4 vCPUs (AMD EPYC).", "Our DFT code, HSE06 single point with band energies (7 atoms, 4×4×4 k-mesh, bands at 3 k-points): 2.2 min on 16 vCPUs (Intel Xeon).", "Our DFT code, r²SCAN single point with band energies (7 atoms, 5×5×5 k-mesh, bands at 4 k-points): 14 s on 4 vCPUs (Intel Xeon).", "Our DFT code, r²SCAN DFPT Γ-point phonons, permittivity and Born charges with their ground state (7 atoms, 5×5×5 k-mesh, further k-points of its own for the field's response): 51 s on 16 vCPUs (Intel Xeon).", "pydefect, finite-size charge corrections, 46 runs: 1 to 3 s each on 4 vCPUs, summing to 1.7 min.", "Its runs, timed or not, include those on the perfect crystal, and the semilocal search for the defect's structures."]}}